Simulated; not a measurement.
{"formula": "Ba3ZnO4", "space_group": "R-3c", "property": "elastic stiffness", "method": {"name": "r²SCAN, from the stresses under strains of about 1% with the atoms relaxed, at 0 K", "program": "dft", "known_error": "In our tests of r²SCAN on semiconductors and insulators without moments, the bulk modulus was typically 6% from the measured one (167 crystals), and the shear modulus 4%, mostly too high (57)."}, "notes": ["The constants are the independent ones, in Voigt's notation, with x along a and y in the plane of a and b.", "The first three moduli are a polycrystal's, as Hill's means of Reuss's and Voigt's bounds, and they give the sound speeds and the Debye temperature. The hydrostatic bulk modulus is a single crystal's, in the limit of zero pressure. The minimum conductivity is Cahill's estimate of what vibrations alone would carry in the same solid fully disordered, at high temperature, and isn't the crystal's.", "An elastically stable crystal can still have unstable vibrations.", "The remaining notes are on the crystal's structure and ground state.", "The gap in r²SCAN is typically 20 to 30% too narrow, by our tests."], "structure": {"cell": {"a": 7.904, "c": 16.534}, "sites": [["Ba", "18e", 0.4118, 0, 0.25], ["Zn", "6a", 0, 0, 0.25], ["O", "6b", 0, 0, 0], ["O", "18e", 0.7624, 0, 0.25]], "relaxed_in": "r²SCAN", "starting_structure": "a calculated one, made by putting other elements into a structure from the Materials Project or the Crystallography Open Database and relaxing it with the learned potential PET-OMat"}, "values": {"bulk_modulus_GPa": 77.4, "shear_modulus_GPa": 33.9, "young_modulus_GPa": 88.8, "poisson_ratio": 0.31, "elastically_stable": true, "elastic_constants_GPa": {"C11": 138, "C12": 59.5, "C13": 51.8, "C33": 104, "C44": 33.0, "C14": 10.6}, "density_g_per_cm3": 6.03, "hydrostatic_bulk_modulus_GPa": 76.4, "bulk_modulus_bounds_GPa": [76.4, 78.3], "shear_modulus_bounds_GPa": [32.5, 35.4], "universal_anisotropy_index": 0.46, "bulk_over_shear_modulus": 2.28, "young_moduli_along_x_y_z_GPa": [95.5, 95.5, 76.5], "linear_compressibilities_along_x_y_z_per_TPa": [3.45, 3.45, 6.2], "longitudinal_sound_speed_km_per_s": 4.51, "transverse_sound_speed_km_per_s": 2.37, "mean_sound_speed_km_per_s": 2.65, "debye_temperature_K": 298, "minimum_lattice_thermal_conductivity_W_per_m_K": 0.73}, "ground_state": {"method": "r²SCAN", "program": "dft", "energy_above_hull_meV_per_atom": 27, "magnetic_order": "none"}, "run_times": {"this_property": ["r²SCAN relaxation in a fixed cell for the elastic constants, 5 runs (16 atoms, 4×4×4 k-mesh): from 13 s (1 step) to 29 s (4 steps) on 4 vCPUs, summing to 1.9 min."]}}